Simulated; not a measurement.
{"formula": "K2PrIO6", "space_group": "Fm-3m", "property": "refractive index and optical absorption", "method": {"name": "r²SCAN by independent particles, moved to HSE06's gap, without excitons, local fields, phonons or spin–orbit coupling", "program": "our DFT code", "known_error": "We have no test with 4f electrons held in the core, and in our tests on 54 other crystals with direct gaps over 1.2 eV, it missed the refractive index measured below the gap by 3% on average."}, "notes": ["If p, d or f levels of I form a band edge, spin–orbit coupling mixes them, which can brighten a weak or forbidden transition, though not one that parity forbids. The 4f electrons of Pr are held in the core, so every transition from or to them is missing, and the real crystal can absorb light below these onsets.", "The remaining notes are on the crystal's structure and ground state.", "Pr is calculated as trivalent, with its 4f electrons held in the core, so their moment and levels are left out. Its PAW file is pslibrary's, regenerated with an added f projector that was set by agreement with VASP.", "Pr's filled 4f level can really lie above the anions' bands, and narrow the gap greatly.", "The gap in r²SCAN is usually too narrow, unless a real 4f level lies inside it.", "The ground state's values with spin–orbit coupling are our DFT code's without it, plus the changes that VASP finds in r²SCAN, since our DFT code can't add it with our PAW files that hold 4f electrons in the core."], "values": {"refractive_index_at_long_wavelengths": 1.81, "electronic_permittivity": 3.28, "refractive_index_at_589_nm": 1.84, "abbe_number": 43, "onset_of_direct_absorption_at_1_per_μm_eV": 5.25, "onset_above_band_gap_eV": 1.02, "onset_of_direct_absorption_at_10_per_μm_eV": 5.88, "direct_absorption_at_589_nm_per_μm": 0, "efficiency_of_an_ideal_solar_cell_0.5_μm_thick_by_direct_absorption_percent": 0.0}, "structure": {"cell": {"a": 8.457}, "sites": [["K", "8c", 0.25, 0.25, 0.25], ["Pr", "4a", 0, 0, 0], ["I", "4b", 0.5, 0.5, 0.5], ["O", "24e", 0.2777, 0, 0]], "relaxed_in": "r²SCAN", "starting_structure": "a calculated one from the Alexandria database"}, "ground_state": {"method": "r²SCAN", "program": "our DFT code", "energy_above_hull_meV_per_atom": 0, "magnetic_order_without_4f_moments": "none"}, "notes_on_the_results": {"notes": ["Every transition is moved up by 1.13 eV, which makes the least direct gap 4.26 eV, as in HSE06. The band gap in HSE06 is 4.23 eV, and without phonons nothing is absorbed between the two.", "The transition across r²SCAN's least direct gap, at X, is forbidden or nearly so: its Kane energy 2|p|²/m is under 0.01 eV. The first transition at that point whose mean Kane energy is 1 eV or more lies 1.29 eV higher.", "Direct absorption that is under 1 per μm, but can still matter in a thick piece, begins at the least direct gap of 4.26 eV.", "Up to 11 eV, the mean ε₂, smoothed by 0.1 eV, has peaks of 2.2 at 6.4 eV, 3.8 at 7.4 eV and 3.6 at 8.3 eV.", "The onsets share the error of HSE06's gap. In our tests on crystals other than halides to which it gave 4 to 6 eV, HSE06 missed 14 measured band gaps by 0.4 eV on average, nearly always too narrow, and 28 edges of absorption by as much, either way."]}, "run_times": {"this_property": ["Our DFT code, HSE06 single point (10 atoms, 4×4×4 k-mesh): 17 s on 16 vCPUs (Intel Xeon).", "Our DFT code, r²SCAN single point with independent-particle optics (10 atoms, 5×5×5 k-mesh, 79 bands, k·p interpolation between the k-points): 32 s on 4 vCPUs (Intel Xeon).", "Our DFT code, r²SCAN single point with independent-particle optics (10 atoms, 5×5×5 k-mesh, 1 k-point for the optics, 22 empty bands): 8 s on 4 vCPUs (Intel Xeon).", "Together these used 7.2 vCPU-minutes."]}}